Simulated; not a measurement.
{"formula": "Na2ZrSi2O7", "space_group": "P-1", "property": "surface energy and band edges", "of": {"face": "(1 1 0)", "termination": "O, with Na at 0.16 Å beneath it as cut"}, "method": {"name": "r²SCAN on a slab, with HSE06 for the band edges that are marked so", "program": "dft", "known_error": "In our tests on ten faces, ionisation energies were on average 0.4 eV off in HSE06 and 0.8 in r²SCAN, and up to 1.1 and 1.7 too low (MgO), and seven faces' affinities 0.3 and 0.4 eV off on average, and up to 0.9 and 1.2; the surface energy is untested."}, "notes": ["The band edges are the crystal's own, and leave out the face's states in the gap.", "The cut breaks 17.0 Na–O (2.43 to 2.94 Å), 2.8 Si–O (1.63 Å) and 2.8 Zr–O (2.14 Å) bonds per nm², for the two new faces together.", "The slab is bare and stoichiometric. A learned potential (PET-OMat) chose its cut and starting positions, from which r²SCAN relaxed it, with its middle held. A reconstruction may have been missed.", "The remaining notes are on the crystal's structure and ground state.", "The gap in r²SCAN is typically 20 to 30% too narrow, by our tests."], "caution": "Some of these results are doubtful; see the notes after them.", "structure": {"cell": {"a": 5.436, "b": 6.579, "c": 8.836, "alpha": 71.28, "beta": 87.13, "gamma": 85.51}, "sites": [["Na", "2i", 0.2426, 0.382, 0.1009], ["Na", "2i", 0.2624, 0.153, 0.5052], ["Zr", "2i", 0.2824, 0.791, 0.2714], ["Si", "2i", 0.1806, 0.5618, 0.664], ["Si", "2i", 0.2737, 0.8509, 0.8542], ["O", "2i", 0.0327, 0.0083, 0.7943], ["O", "2i", 0.1036, 0.5042, 0.3235], ["O", "2i", 0.215, 0.6156, 0.8339], ["O", "2i", 0.2084, 0.7801, 0.5137], ["O", "2i", 0.3358, 0.7812, 0.0412], ["O", "2i", 0.3817, 0.3719, 0.6607], ["O", "2i", 0.4781, 0.0691, 0.2521]], "relaxed_in": "r²SCAN", "starting_structure": "a measured one from the Crystallography Open Database", "slab": {"atoms": 120, "thickness_A": 21.1, "surface_cell": {"a": 8.2, "b": 8.84, "gamma": 77.0}}}, "values": {"surface_energy_J_per_m2": 0.98, "ionisation_energy_eV": 6.41, "electron_affinity_eV": 1.0, "ionisation_energy_hse06_eV": 7.21, "electron_affinity_hse06_eV": 0.7, "gap_at_face_eV": 4.58, "filled_surface_states_above_valence_top_eV": 0.57, "empty_surface_states_below_conduction_bottom_eV": 0.26, "tensile_surface_stress_averaged_over_directions_N_per_m": -0.2, "outer_atoms_move_out_from_slab_middle_A": {"O": -0.06}}, "ground_state": {"method": "r²SCAN", "program": "dft", "energy_above_hull_meV_per_atom": 0, "magnetic_order": "none"}, "notes_on_the_results": {"notes": ["Relaxing forms new Si–O bonds of 1.66 Å in place of severed ones.", "It moves Na atoms by up to 2.7 Å, so the values are of a face that has rearranged, and may no longer end as it was cut.", "The lowest of the face's empty states lies only 1.26 eV under the vacuum level, and so may reach well outside the face.", "The surface stress isn't converged with thickness: a thinner slab gives 0.7 N/m."]}, "run_times": {"this_property": ["The learned potential PET-OMat, first guess at the structure, which DFT may not use (24 atoms): 18 s on 4 vCPUs (AMD EPYC).", "The learned potential PET-OMat, screening and relaxations of candidate slabs, 5 runs: from 2.4 min (at most 128 atoms, 1 face) to 17 min (at most 128 atoms, 16 faces) on 16 vCPUs, summing to 36 min.", "r²SCAN relaxation in a fixed cell, 5 runs (cell with vacuum): from 32 s (48 atoms, 6 k-points, 8 steps) to 70 s (120 atoms, 4 k-points, 6 steps) on 16 vCPUs (Intel Xeon), summing to 3.7 min.", "r²SCAN relaxation in a fixed cell (72 atoms, 4 k-points, cell with vacuum, 8 steps): 73 s on 4 vCPUs (Intel Xeon 6975P-C).", "r²SCAN single point, 10 runs: from 10 s (24 atoms, 60 k-points) to 63 s (120 atoms, 9 k-points, cell with vacuum) on 16 vCPUs, summing to 4.8 min.", "r²SCAN single point, 2 runs (24 atoms): 10 s (48 k-points) and 15 s (54 k-points) on 4 vCPUs (Intel Xeon 6975P-C).", "r²SCAN single point with band energies, 3 runs (cell with vacuum): from 71 s (72 atoms, 12 k-points, bands at 22 k-points) to 2.6 min (120 atoms, 9 k-points, bands at 20 k-points) on 16 vCPUs (Intel Xeon), summing to 5.1 min.", "r²SCAN single point with band energies, 2 runs (24 atoms, bands at 1 k-point): 11 s (18 k-points) and 22 s (24 k-points) on 4 vCPUs (Intel Xeon).", "HSE06 single point with band energies (24 atoms, 18 k-points, bands at 1 k-point): 21 s on 16 vCPUs (Intel Xeon).", "HSE06 single point, 3 runs (cell with vacuum): from 92 s (48 atoms, 6 k-points) to 2.1 min (72 atoms, 4 k-points) on 16 vCPUs (Intel Xeon), summing to 5.3 min.", "Together these used 15 vCPU-hours.", "These runs were for 3 cuts of its faces together."]}}